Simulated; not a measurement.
{"formula": "SrPb2CrCl8", "space_group": "P2/m", "property": "electric field gradients and quadrupole couplings", "method": {"name": "r²SCAN+U+rVV10 (U = 1 eV on Cr)", "program": "dft", "known_error": "In our tests on 74 crystals, none a known magnet or with a U, 83 quadrupole couplings lay typically 10% from the measured ones, but small ones can be far off, and in four salts with nearly degenerate d orbitals Fe's Mössbauer splittings were mostly 1.6 to 3 times too large."}, "notes": ["The gradients are for atoms at rest. Vzz is the tensor's principal value of largest size. A coupling is the size of eQVzz/h, for the isotope's tabulated quadrupole moment Q (Stone, IAEA, INDC(NDS)-0833, 2021). A site's number counts its element's sites in the structure's order.", "Spin–orbit coupling is left out, which can move the gradients at and beside Pb. In our tests it moved some heavy elements' by next to nothing, and Bi's in Bi₂Se₃ by over half.", "We haven't compared a gradient at Pb with measurement, so the known error doesn't cover it.", "The gradients are those of the magnetic state, whose order, uneven filling of the orbitals or slight distortion can give a site a gradient or an asymmetry that the structure's symmetry forbids. Where it makes a site's atoms differ, the largest is given. An NQR line leaves out the hyperfine field of that order, which would split it.", "The remaining notes are on the crystal's structure and ground state.", "In our tests on five chlorides and bromides, the gap in r²SCAN with a U was up to 1.5 eV too narrow.", "r²SCAN+U+rVV10 can choose the wrong magnetic order, or give one to a crystal that really has none."], "caution": "The crystal's structure or ground state is in some doubt; see the notes after the results.", "structure": {"cell": {"a": 6.285, "b": 8.32, "c": 6.689, "beta": 92.19}, "sites": [["Sr", "1a", 0, 0, 0], ["Pb", "2l", 0.5, 0.2657, 0.5], ["Cr", "1b", 0, 0.5, 0], ["Cl", "2m", 0.2534, 0, 0.6558], ["Cl", "2n", 0.2356, 0.5, 0.6637], ["Cl", "4o", 0.2305, 0.2871, 0.1356]], "relaxed_in": "r²SCAN+U+rVV10 (U = 1 eV on Cr)", "starting_structure": "a calculated one from the Alexandria database"}, "values": {"sites": {"Sr": {"Vzz_1e21_V_per_m2": 6.05, "asymmetry": 0.16, "isotope": "87Sr", "quadrupole_coupling_size_MHz": 44.6, "highest_NQR_line_MHz": 7.42}, "Pb": {"Vzz_1e21_V_per_m2": 11.5, "asymmetry": 0.42}, "Cr": {"Vzz_1e21_V_per_m2": -8.24, "asymmetry": 0.06, "isotope": "53Cr", "quadrupole_coupling_size_MHz": 29.9, "highest_NQR_line_MHz": 14.9}, "Cl1": {"Vzz_1e21_V_per_m2": -4.38, "asymmetry": 0.14, "Vzz_axis": "at 79° to its shortest bond (to Sr)", "isotope": "35Cl", "quadrupole_coupling_size_MHz": 8.65, "highest_NQR_line_MHz": 4.34}, "Cl2": {"Vzz_1e21_V_per_m2": -8.57, "asymmetry": 0.68, "Vzz_axis": "at 75° to its shortest bond (to Cr)", "isotope": "35Cl", "quadrupole_coupling_size_MHz": 16.9, "highest_NQR_line_MHz": 9.09}, "Cl3": {"Vzz_1e21_V_per_m2": 8.59, "asymmetry": 0.74, "Vzz_axis": "towards a neighbouring Cr", "isotope": "35Cl", "quadrupole_coupling_size_MHz": 17.0, "highest_NQR_line_MHz": 9.23}}}, "ground_state": {"method": "r²SCAN+U+rVV10", "program": "dft", "energy_above_hull_meV_per_atom": 85, "magnetic_order": "antiferromagnetic"}, "notes_on_the_results": {"notes": ["By Löwdin's projections, Cl1's p orbital along the axis of Vzz holds 1.91 electrons, and the two across it 1.80 each on average; Cl2's p orbital along the axis of Vzz holds 1.94 electrons, and the two across it 1.78 each on average; Cl3's p orbital along the axis of Vzz holds 1.75 electrons, and the two across it 1.88 each on average. These counts move charge from anions to cations, so they compare only between sites with like neighbours, and to about 0.03 electron. In our tests an imbalance of under 0.2 electron followed the gradient poorly.", "The remaining notes are on the crystal's structure and ground state.", "The electrons with a U may settle in several states, and this is the lowest that a search found in this cell."]}, "run_times": {"this_property": ["r²SCAN+U+rVV10 single point with electric field gradients (24 atoms, 54 k-points, spin-polarised): 49 s on 16 vCPUs (Intel Xeon).", "r²SCAN+U+rVV10 single point (24 atoms, 54 k-points, spin-polarised): 70 s on 16 vCPUs (Intel Xeon).", "Together these used 32 vCPU-minutes."]}}